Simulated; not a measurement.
{"material": "amorphous SiO₂/largely crystalline HfO₂ with an oxide layer of 75% B and 25% Sm", "family": "dipole layers between amorphous silica and largely crystalline hafnia", "design": {"dopant": "Sm", "codopant": "B", "share": 75}, "added_cations_1e14_per_cm2": {"B": 5.44, "Sm": 1.81}, "method": "Learned potentials made this structure. NEP89 quenched the two films, and PET-MAD relaxed them, and then, with every mass set to 25 u, melted the middle of the stack at 5000 K, held it at 3200 K for 4.5 ps, cooled it to 1400 K in 9 ps and then to 100 K, and relaxed it. r²SCAN in our DFT code at 500 eV (PAW, Γ point, dipole correction) then relaxed it for up to 12 steps, towards 0.12 eV/Å. Atoms tagged 0 stayed where the potentials put them, and those tagged 2 moved as one body. The undoped stacks' and crystalline oxides' values were calculated beforehand in our DFT code, with the same PAW files. A threshold shift is the vacuum step of a blank, which is the same stack with a layer of HfO₂, less this stack's. The learned potential is poor for open 4f shells, so it melted Y in place of Sm, and only the DFT relaxation tells the two apart. There Sm is trivalent, with its 4f electrons held in the core, so their levels are left out of the gap.", "check_against_measurements": "This method missed its check: for six elements, differences between mean shifts were 0.32 V off, where 0.25 was allowed and predicting no change gives 0.44. That supports a large change's direction, and not its size. The other quantities are unchecked. No measured shift was compared for B. No measured shift was compared for Sm.", "limits": "There is no silicon channel, gate metal or fixed charge, and the layer was put at the interface by hand. The potentials have no explicit long-range electrostatics. PET-MAD's energies favour large dipoles more than r²SCAN's do, so it probably exaggerates differences between layers. The slab's free faces can set its gap. The melt's height is fixed by an assumed volume for each oxide, which the added thickness mostly repeats.", "note": "This is one small glass. Its step scatters from glass to glass by 0.6 to 1.2 V, depending on the layer, so only the mean of many is a prediction. A state's shares are as our DFT code divides it among the atoms, and another division would give other shares.", "caution": "Some of these results are doubtful; see the notes after them.", "zero_of_the_shifts": "The blank only adds HfO₂ to HfO₂, which should shift nothing, yet its vacuum step lies 0.26 ± 0.05 V from that of the stack with no layer, for an unknown cause. So the zero of these shifts is unsure by about that much, and those from the blank were mostly more negative than the measured ones. This layer's mean shift is negative from the blank and positive from the stack with no layer, so the calculation doesn't show which way it moves a threshold.", "threshold_shift_of_all_cells_V": {"mean": -0.208, "standard_error": 0.078, "cells": 127, "mean_from_the_stack_with_no_layer": 0.052}, "r2SCAN": {"vacuum_step_hafnia_less_silica_eV": -1.863, "slab_gap_eV": 4.215, "highest_filled_state_shares": {"O": 0.95, "Si": 0.0, "Hf": 0.04, "B": 0.0, "Sm": 0.02}, "lowest_empty_state_shares": {"O": 0.41, "Si": 0.0, "Hf": 0.59, "B": 0.0, "Sm": 0.0}, "threshold_shift_V": -0.081, "largest_force_left_eV_per_angstrom": 0.189, "dopants": {"B": {"effective_coordination_number": 2.97, "oxygen_bond_angstrom": 1.369, "share_of_its_oxygens_on_Si": 0.44, "share_of_its_oxygens_on_Hf": 0.44}, "Sm": {"effective_coordination_number": 5.74, "oxygen_bond_angstrom": 2.351, "share_of_its_oxygens_on_Si": 0.54, "share_of_its_oxygens_on_Hf": 0.54}}, "Si_O_Si_bridges": 40, "oxygens_on_one_Si": 16, "O_O_bonds": 0}, "structure_from_the_learned_potentials": {"cell_angstrom": [10.5, 10.5, 29.0], "elements": "O O O O O Si Si O Si Si Si Si O O O O O O Si O O O Si O Si Si O Si Si O O O O O O Si O O O O Si O O O O Si Si Si O O O Si Si Si O O O O O O O Si O O O Si O O Si Si O O Hf Hf O Hf Hf O Hf O O O O O Hf O O O O Hf O O Hf Hf Hf Hf Hf O Hf O O Hf Hf O O O O O O O O Hf O O Hf O Hf O O O O O Hf O O Hf O O O O O Hf O O O O Hf O Hf O O O Hf O B Sm O B O O O B O O B O Sm O O O B O O B", "tags": "11100010101011010011110001001100010111001110101101010011110111000111000021212112221112111112212111112221211122222222222121111112212221112112122211111111111111111111", "positions_angstrom": [[7.683, 0.464, 10.349], [1.201, 7.968, 9.66], [7.653, 0.287, 13.147], [3.056, 2.138, 5.481], [9.836, 2.84, 7.774], [6.588, 8.017, 8.73], [9.414, 8.198, 11.641], [6.633, 6.939, 7.526], [2.784, 8.221, 9.528], [5.746, 5.693, 7.038], [8.206, 3.988, 11.909], [9.728, 3.36, 6.219], [9.622, 9.364, 10.548], [5.531, 5.264, 14.919], [7.892, 8.933, 8.576], [3.112, 2.126, 10.887], [4.562, 0.267, 6.648], [6.863, 2.815, 7.714], [6.946, 6.622, 11.393], [1.831, 5.727, 10.972], [9.787, 3.677, 11.654], [6.261, 7.219, 10.075], [1.737, 2.535, 6.314], [1.404, 1.349, 7.391], [3.181, 6.99, 6.894], [0.709, 6.473, 10.06], [0.522, 5.616, 8.723], [4.098, 9.515, 7.515], [7.115, 0.974, 11.791], [6.017, 1.609, 14.927], [2.936, 9.624, 8.666], [5.341, 8.984, 8.404], [10.031, 4.957, 6.344], [1.935, 10.431, 11.61], [1.696, 6.51, 6.492], [1.662, 1.427, 11.146], [3.422, 7.866, 11.037], [4.174, 3.148, 15.741], [3.284, 7.019, 8.528], [5.412, 4.876, 8.4], [4.602, 2.263, 14.445], [0.658, 1.609, 9.87], [7.61, 5.179, 11.012], [1.871, 3.975, 7.083], [8.133, 4.51, 13.457], [6.883, 3.196, 6.119], [2.665, 6.643, 12.01], [2.831, 9.033, 17.161], [3.531, 8.483, 6.392], [9.066, 1.631, 16.336], [0.426, 2.668, 5.359], [4.876, 6.099, 13.729], [5.512, 3.273, 8.514], [0.095, 1.511, 8.346], [9.97, 6.784, 11.05], [7.875, 7.832, 11.895], [6.004, 8.489, 15.959], [1.876, 7.545, 13.044], [6.562, 4.777, 5.989], [4.647, 2.898, 12.931], [5.472, 0.874, 11.641], [8.676, 10.064, 9.434], [9.449, 0.382, 8.248], [4.343, 6.039, 6.314], [8.344, 2.953, 5.511], [4.635, 2.259, 11.38], [5.383, 2.983, 10.113], [5.977, 6.419, 12.627], [0.892, 5.282, 7.184], [4.426, 1.811, 6.272], [4.299, 2.592, 7.695], [5.72, 2.302, 5.424], [7.437, 1.797, 23.211], [0.39, 1.768, 19.647], [2.184, 0.654, 23.631], [0.457, 5.368, 19.221], [3.936, 1.804, 23.211], [5.638, 9.76, 19.896], [0.016, 0.25, 16.37], [2.181, 5.907, 23.639], [0.434, 3.057, 21.632], [9.184, 8.347, 23.58], [7.419, 8.299, 18.717], [1.843, 1.286, 16.229], [0.467, 8.687, 19.392], [5.689, 0.654, 23.634], [5.396, 9.569, 14.031], [3.048, 9.748, 15.669], [2.527, 1.947, 19.099], [7.296, 3.132, 19.526], [0.35, 3.32, 18.506], [0.432, 5.583, 21.824], [3.932, 7.057, 23.208], [3.432, 6.124, 19.012], [9.185, 9.715, 22.102], [7.535, 10.445, 19.262], [7.466, 6.39, 19.453], [5.294, 6.998, 19.274], [5.867, 4.424, 16.652], [9.078, 9.65, 15.196], [9.182, 5.905, 23.641], [0.433, 1.8, 23.212], [5.685, 9.718, 22.106], [9.23, 9.599, 20.064], [5.684, 5.91, 23.638], [2.111, 9.966, 20.047], [0.077, 0.303, 18.346], [2.262, 4.687, 20.033], [7.436, 0.332, 21.813], [5.683, 3.096, 23.586], [9.185, 3.092, 23.594], [2.183, 9.721, 22.102], [2.181, 8.348, 23.574], [0.433, 8.309, 21.621], [7.435, 7.054, 23.211], [0.433, 0.336, 21.816], [9.184, 4.464, 22.119], [7.443, 3.055, 21.632], [5.68, 8.35, 23.58], [5.835, 1.701, 19.511], [3.935, 8.309, 21.622], [6.986, 10.418, 17.35], [3.972, 0.731, 19.675], [8.907, 4.631, 19.919], [9.907, 8.683, 13.086], [6.991, 10.384, 15.075], [3.644, 7.656, 17.409], [7.439, 8.304, 21.624], [3.933, 5.582, 21.825], [1.772, 7.15, 19.548], [3.937, 0.335, 21.818], [5.684, 4.47, 22.116], [2.186, 3.095, 23.586], [7.07, 5.622, 17.692], [1.713, 5.41, 17.646], [8.756, 1.67, 19.644], [0.432, 7.056, 23.208], [7.264, 2.911, 17.403], [5.565, 8.582, 18.043], [9.183, 0.649, 23.632], [9.691, 6.992, 19.158], [7.436, 5.581, 21.825], [2.181, 4.468, 22.115], [3.936, 3.057, 21.629], [10.477, 3.057, 12.668], [2.476, 3.395, 17.388], [3.382, 1.107, 14.359], [10.053, 9.427, 14.183], [1.236, 8.95, 17.348], [7.445, 2.581, 11.829], [6.104, 4.63, 20.027], [8.299, 2.73, 16.493], [10.069, 3.221, 14.007], [8.375, 3.803, 15.629], [5.238, 8.484, 14.821], [1.008, 2.24, 12.428], [2.833, 9.406, 13.191], [0.752, 10.009, 14.51], [3.62, 5.608, 12.835], [4.364, 7.517, 14.405], [8.896, 3.851, 14.357], [3.882, 10.043, 17.992], [4.302, 4.656, 17.833], [2.743, 0.605, 15.465]]}, "structure_after_r2SCAN": {"cell_angstrom": [10.5, 10.5, 29.0], "elements": "O O O O O Si Si O Si Si Si Si O O O O O O Si O O O Si O Si Si O Si Si O O O O O O Si O O O O Si O O O O Si Si Si O O O Si Si Si O O O O O O O Si O O O Si O O Si Si O O Hf Hf O Hf Hf O Hf O O O O O Hf O O O O Hf O O Hf Hf Hf Hf Hf O Hf O O Hf Hf O O O O O O O O Hf O O Hf O Hf O O O O O Hf O O Hf O O O O O Hf O O O O Hf O Hf O O O Hf O B Sm O B O O O B O O B O Sm O O O B O O B", "tags": "11100010101011010011110001001100010111001110101101010011110111000111000021212112221112111112212111112221211122222222222121111112212221112112122211111111111111111111", "positions_angstrom": [[7.608, 0.541, 10.226], [1.162, 7.99, 9.626], [7.769, 0.342, 12.997], [3.056, 2.138, 5.481], [9.836, 2.84, 7.774], [6.588, 8.017, 8.73], [9.273, 8.15, 11.668], [6.633, 6.939, 7.526], [2.75, 8.224, 9.506], [5.746, 5.693, 7.038], [8.376, 4.003, 11.756], [9.728, 3.36, 6.219], [9.458, 9.373, 10.628], [5.598, 5.487, 14.759], [7.892, 8.933, 8.576], [3.18, 2.174, 10.735], [4.562, 0.267, 6.648], [6.863, 2.815, 7.714], [6.979, 6.448, 11.252], [1.723, 5.803, 11.034], [9.948, 3.665, 11.518], [6.267, 7.215, 10.053], [1.737, 2.535, 6.314], [1.404, 1.349, 7.391], [3.181, 6.99, 6.894], [0.648, 6.508, 10.04], [0.522, 5.616, 8.723], [4.098, 9.515, 7.515], [7.151, 1.061, 11.702], [6.119, 1.895, 14.652], [2.936, 9.624, 8.666], [5.341, 8.984, 8.404], [10.031, 4.957, 6.344], [1.993, 10.456, 11.354], [1.696, 6.51, 6.492], [1.735, 1.479, 11.023], [3.385, 7.873, 11.013], [4.208, 3.342, 15.545], [3.284, 7.019, 8.528], [5.412, 4.876, 8.4], [4.663, 2.464, 14.259], [0.641, 1.691, 9.847], [7.809, 5.136, 10.764], [1.871, 3.975, 7.083], [8.336, 4.603, 13.284], [6.883, 3.196, 6.119], [2.568, 6.726, 12.051], [2.716, 9.269, 16.841], [3.531, 8.483, 6.392], [8.738, 1.704, 15.835], [0.426, 2.668, 5.359], [4.924, 6.111, 13.466], [5.512, 3.273, 8.514], [0.095, 1.511, 8.346], [9.868, 6.812, 10.961], [7.768, 7.648, 11.995], [6.084, 8.484, 15.718], [1.888, 7.721, 13.068], [6.562, 4.777, 5.989], [4.66, 3.132, 12.766], [5.49, 0.978, 11.653], [8.636, 10.086, 9.422], [9.449, 0.382, 8.248], [4.343, 6.039, 6.314], [8.344, 2.953, 5.511], [4.664, 2.356, 11.312], [5.482, 3.022, 10.094], [5.883, 5.861, 12.23], [0.892, 5.282, 7.184], [4.426, 1.811, 6.272], [4.299, 2.592, 7.695], [5.72, 2.302, 5.424], [7.297, 2.053, 22.822], [0.27, 2.008, 19.302], [2.044, 0.909, 23.242], [0.313, 5.644, 18.809], [3.796, 2.06, 22.822], [5.49, 10.03, 19.563], [-0.064, 0.516, 16.003], [2.041, 6.163, 23.25], [0.294, 3.313, 21.243], [9.044, 8.602, 23.191], [7.314, 8.593, 18.395], [1.78, 1.502, 15.871], [0.325, 8.949, 19.018], [5.549, 0.909, 23.245], [5.452, 9.875, 13.985], [2.948, 9.94, 15.345], [2.374, 2.197, 18.773], [7.212, 3.428, 19.144], [0.173, 3.556, 18.168], [0.291, 5.838, 21.435], [3.792, 7.313, 22.82], [3.356, 6.44, 18.79], [9.044, 9.97, 21.713], [7.383, 10.726, 18.964], [7.382, 6.704, 19.156], [5.219, 7.283, 18.99], [5.726, 4.671, 16.484], [9.071, 9.7, 15.106], [9.042, 6.161, 23.252], [0.293, 2.056, 22.823], [5.545, 9.974, 21.717], [9.113, 9.893, 19.693], [5.544, 6.165, 23.249], [1.962, 10.218, 19.671], [-0.068, 0.591, 17.961], [2.121, 4.943, 19.628], [7.296, 0.588, 21.424], [5.543, 3.351, 23.197], [9.045, 3.348, 23.205], [2.043, 9.976, 21.713], [2.041, 8.604, 23.186], [0.293, 8.564, 21.233], [7.294, 7.31, 22.822], [0.293, 0.591, 21.427], [9.044, 4.72, 21.73], [7.303, 3.31, 21.244], [5.54, 8.605, 23.192], [5.732, 1.968, 19.135], [3.795, 8.565, 21.233], [6.734, 10.661, 17.071], [3.864, 1.018, 19.3], [8.774, 4.894, 19.574], [9.828, 8.539, 13.106], [7.091, 10.674, 14.956], [3.533, 7.901, 17.116], [7.299, 8.56, 21.235], [3.793, 5.837, 21.436], [1.636, 7.419, 19.194], [3.797, 0.591, 21.429], [5.544, 4.725, 21.727], [2.046, 3.35, 23.197], [7.016, 5.832, 17.453], [1.414, 5.722, 17.216], [8.615, 1.934, 19.294], [0.292, 7.312, 22.819], [7.18, 3.163, 17.016], [5.474, 8.836, 17.687], [9.043, 0.904, 23.243], [9.54, 7.273, 18.829], [7.296, 5.837, 21.436], [2.041, 4.723, 21.726], [3.796, 3.313, 21.24], [10.677, 3.137, 12.552], [2.283, 3.705, 17.004], [3.455, 1.318, 14.135], [10.013, 9.464, 14.049], [1.123, 9.216, 17.016], [7.548, 2.64, 11.748], [5.922, 4.84, 19.661], [8.236, 2.948, 16.139], [10.339, 3.428, 13.885], [8.711, 4.059, 15.51], [5.442, 8.636, 14.532], [1.183, 2.281, 12.351], [3.098, 9.534, 12.938], [0.63, 10.224, 14.194], [3.479, 5.682, 12.902], [4.72, 7.707, 13.812], [9.156, 4.053, 14.21], [3.762, 10.302, 17.644], [4.099, 5.033, 17.523], [2.706, 0.812, 15.159]]}, "notes_on_the_results": {"known_limit": "Where our DFT code holds a lanthanide's 4f shell in the core, it uses pslibrary's PAW files with an added f projector. That projector was set by agreement with VASP, so a repeat in VASP isn't wholly independent. "}, "run_times": ["melt and quench of 2 cells with the learned potential PET-MAD, 64 runs (164 atoms): 2,184 to 7,458 s each on 4 vCPUs (AMD EPYC, Intel Xeon).", "r²SCAN relaxation in our DFT code, 128 runs (164 atoms): 127 to 865 s each on 16 vCPUs (AMD EPYC, Intel Xeon).", "HSE06 single point in our DFT code, 4 runs (164 atoms): 640 to 742 s each on 16 vCPUs (AMD EPYC, Intel Xeon)."]}